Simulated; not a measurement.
{"formula": "Pb5(PO4)3Cl", "space_group": "P6_3/m", "property": "relaxed structure and ground state", "method": {"name": "PBE0", "program": "dft", "in_general": "The crystal is relaxed with density functional theory in a plane-wave PAW code, using PBE0, a hybrid functional with a quarter of exact exchange, with spin. DFT starts from a learned potential's guess (PET-MAD or PET-OMat) where that lies near the starting structure, and from the starting structure too where the guess goes far. A few collinear magnetic orders are tried wherever a moment survives, and the relaxation keeps the starting symmetry unless such an order lowers it. All this is at 0 K, for perfectly ordered crystals, without zero-point energy, spin–orbit coupling, a Hubbard U or long-range dispersion forces. Here r²SCAN relaxes each crystal first and searches its magnetic orders. PBE0 then relaxes it again on a coarser k-mesh, and its energy is corrected to the usual mesh by the change that r²SCAN shows between the two. In HSE06, where we tested it, that leaves an error of about 2 meV per atom in an insulator, and up to 20 in a metal. Where both functionals give a crystal no moments and a gap of over 0.15 eV, and r²SCAN shows that the coarser mesh displaces its structure, that is corrected in the same way.", "caveats": ["Spin–orbit coupling, which is left out, may narrow this gap. In our tests on 186 insulators with lead, pooled over methods from PBE and r²SCAN to hybrids and G₀W₀, it took 0.3 eV off the gap in the median, and up to 1.4."]}, "values": {"volume_Å3_per_atom": 15.45, "density_g_per_cm3": 6.94, "formation_energy_eV_per_atom": -1.926, "band_gap_eV": 5.35, "least_direct_gap_eV": 5.58, "magnetic_order": "none"}, "structure": {"cell": {"a": 10.109, "c": 7.332}, "sites": [["Pb", "4f", "1/3", "2/3", 0.0067], ["Pb", "6h", 0.2616, 0.0199, 0.25], ["P", "6h", 0.4131, 0.3797, 0.25], ["O", "6h", 0.139, 0.6487, 0.25], ["O", "6h", 0.5297, 0.1213, 0.25], ["O", "12i", 0.0876, 0.3623, 0.581], ["Cl", "2b", 0, 0, 0]], "relaxed_in": "PBE0", "starting_structure": "a measured one from the Crystallography Open Database", "before_relaxation": {"space_group": "P6_3/m", "cell": {"a": 10.002, "c": 7.341}, "sites": [["Pb", "4f", "1/3", "2/3", 0.0048], ["Pb", "6h", 0.2547, 0.006, 0.25], ["P", "6h", 0.4104, 0.3785, 0.25], ["O", "6h", 0.1437, 0.6554, 0.25], ["O", "6h", 0.5248, 0.1154, 0.25], ["O", "12i", 0.0866, 0.3616, 0.5802], ["Cl", "2b", 0, 0, 0]]}}, "measured": ["Measured at an unlisted temperature: a = 10.002 Å and c = 7.341 Å (Mills et al., American Mineralogist 97, 415, 2012; COD 9016900). The relaxed volume is 2.0% larger. In the measured cell, the relaxed fractional coordinates put every atom within 0.12 Å of its measured place."], "notes_on_the_results": {"notes": ["Relaxed Pb₅(PO₄)₃Cl: space group P6_3/m, 42 atoms in the primitive cell, 15.45 Å³ per atom, 6.94 g/cm³", "Neighbours: Pb1 has 9 O (3 at 2.59, 3 at 2.66 and 3 at 2.90 Å). Pb2 has 5 O (1 at 2.37, 2 at 2.57 and 2 at 2.69 Å) and 2 Cl at 3.14 Å. P has 4 O (1 at 1.53, 2 at 1.54 and 1 at 1.56 Å). O1 has 1 P at 1.53 Å and 2 Pb at 2.59 Å. O2 has 1 P at 1.56 Å and 3 Pb (1 at 2.37 and 2 at 2.66 Å). O3 has 1 P at 1.54 Å and 3 Pb (1 at 2.57, 1 at 2.69 and 1 at 2.90 Å). Cl has 6 Pb at 3.14 Å. The shortest Pb–P distance is 3.16 Å and Pb–Pb 3.57 Å.", "Formation energy: −1.926 eV per atom, from fcc Pb (space group Fm-3m), black P (space group Cmce; measured enthalpies usually start from red P or else from white P, which lies higher), O₂ molecules and Cl₂ molecules.", "Magnetism: no moments.", "r²SCAN had relaxed the crystal to 15.20 Å³ per atom.", "Band gap (PBE0): 5.35 eV, indirect, from a point near k = (0, 0, 0.39) to Γ. The least direct gap is 5.58 eV, at a point near k = (0, 0, 0.11). Spin–orbit coupling, which is left out, may narrow this gap. In our tests on 186 insulators with lead, pooled over methods from PBE and r²SCAN to hybrids and G₀W₀, it took 0.3 eV off the gap in the median, and up to 1.4. On this structure r²SCAN's gap is 3.88 eV, and its least direct gap is 4.09 eV. Here k is in the reciprocal axes of the conventional cell."]}, "run_times": {"this_calculation": ["The learned potential PET-MAD, first guess at the structure, which DFT may not use (42 atoms): 20 s on 4 vCPUs (AMD EPYC).", "r²SCAN single point, 2 runs (42 atoms): 11 s (80 k-points) and 25 s (36 k-points, spin-polarised) on 16 vCPUs (AMD EPYC).", "r²SCAN single point (42 atoms, 12 k-points): 9 s on 4 vCPUs (AMD EPYC).", "r²SCAN relaxation, 2 runs (42 atoms): 14 s (80 k-points, 2 steps) and 24 s (36 k-points, 6 steps) on 16 vCPUs.", "PBE0 relaxation (42 atoms, 12 k-points, 6 steps): 2.5 min on 16 vCPUs (AMD EPYC).", "r²SCAN single point with band energies, 2 runs (42 atoms, 36 k-points): 21 s (bands at 29 k-points) and 24 s (bands at 15 k-points) on 16 vCPUs (Intel Xeon).", "PBE0 single point with band energies (42 atoms, 12 k-points, bands at 2 k-points): 59 s on 16 vCPUs (AMD EPYC).", "Together these used 89 vCPU-minutes."]}}